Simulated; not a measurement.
{"formula": "CoMnBr4", "space_group": "C2/m", "property": "relaxed structure and formation energy", "method": {"name": "r²SCAN+U+rVV10 (U = 2.3 eV on Co and 1.7 eV on Mn)", "program": "dft", "known_error": "On oxides and halides with a U in our tests, it missed measured formation enthalpies by 0.03 eV per atom and volumes by 2% on average. Its competing phases and elements may have used any of our builds. Put on one zero, their energies agreed within 0.13 meV per atom in nine of ten, but about one magnetic run in fifty ended in another state."}, "notes": ["A learned potential took the relaxation's first steps, and DFT finished it. No distortion of lower symmetry was looked for, except any that an order of spins or orbitals brings, so the crystal may be unstable against one.", "The hull is built from a list of measured and predicted phases of these elements, in the same method. Most of those were relaxed by a learned potential and then loosely by DFT, which in a few left the potential's cell as it was.", "The energies of the metals with a U, and of O₂, F₂ and Cl₂, each have a shift that is fitted to measured formation enthalpies.", "A label such as Br1 counts that element's sites, in the structure's order.", "The formation energy is relative to Co's fitted energy, Mn's fitted energy and solid Br₂.", "Our list of phases has no other structure of this formula, so none was compared.", "Its gap is called direct or indirect in the zone of the magnetic cell, which is twice as large as the crystal's primitive cell and folds its bands.", "In our tests on five chlorides and bromides, the gap in r²SCAN with a U was up to 1.5 eV too narrow.", "r²SCAN+U+rVV10 can choose the wrong magnetic order, or give one to a crystal that really has none."], "caution": "Some of these results are doubtful; see the notes after them.", "values": {"formation_energy_eV_per_atom": -0.964, "energy_above_hull_meV_per_atom": 5, "band_gap_eV": 2.3, "gap_is_direct": false, "least_direct_gap_eV": 2.34, "density_g_per_cm3": 4.64, "volume_Å3_per_atom": 25.84, "magnetic_order": "antiferromagnetic", "kind_of_order_is_decided_in_this_method": true, "net_moment_μB_per_formula_unit": 0.0, "dimensions_of_bonding": 2, "is_polar": false, "nearest_neighbours_Å": {"Co–Br": 2.61, "Mn–Br": 2.68}, "neighbours": {"Co": "6 Br (2 at 2.61 and 4 at 2.62 Å) [CoBr₆ octahedron, angles 87 to 93°]", "Mn": "6 Br at 2.68 Å [MnBr₆ octahedron, angles 87 to 93°]", "Br1": "1 Co at 2.61 Å and 2 Mn at 2.68 Å", "Br2": "2 Co at 2.62 Å and 1 Mn at 2.68 Å"}, "shortest_distances_of_other_pairs_Å": {"Co–Co": 3.8, "Mn–Mn": 3.8, "Co–Mn": 3.8}, "lowest_mixture_of_other_formulas": [{"formula": "CoBr2", "space_group": "P-3m1", "share_of_atoms": 0.5, "formation_energy_eV_per_atom": -0.679, "structure_is_from": "the Materials Project"}, {"formula": "MnBr2", "space_group": "P-3m1", "share_of_atoms": 0.5, "formation_energy_eV_per_atom": -1.259, "structure_is_from": "the Materials Project"}], "energy_above_that_mixture_meV_per_atom": 5}, "structure": {"cell": {"a": 14.022, "b": 3.802, "c": 6.592, "beta": 118.09}, "sites": [["Co", "2a", 0, 0, 0], ["Mn", "2d", 0, 0.5, 0.5], ["Br", "4i", 0.1206, 0, 0.4462], ["Br", "4i", 0.3817, 0, 0.0405]], "relaxed_in": "r²SCAN+U+rVV10 (U = 2.3 eV on Co and 1.7 eV on Mn)", "before_relaxation": {"source": "a calculated one from the Alexandria database", "space_group": "C2/m", "cell": {"a": 15.252, "b": 3.809, "c": 6.614, "beta": 112.94}, "sites": [["Co", "2a", 0, 0, 0], ["Mn", "2d", 0, 0.5, 0.5], ["Br", "4i", 0.1064, 0, 0.4216], ["Br", "4i", 0.397, 0, 0.0651]]}}, "notes_on_the_results": {"notes": ["Through its 6 Br, Co shares edges with 2 Co and 4 Mn. Through its 6 Br, Mn shares edges with 4 Co and 2 Mn.", "The strongest bonds, judged by their lengths, form layers, and the shortest contact between those is Br–Br at 3.85 Å.", "Occupations of the d shells' natural orbitals, out of 1 for each spin, with U = 2.3 eV on Co and 1.7 eV on Mn: Co, majority 1.00 × 5 and minority 0.99 × 2, 0.15 × 2, 0.03; Mn, majority 1.00 × 5 and minority 0.11, 0.10, 0.02 × 3.", "The electrons with a U may settle in several states, and this is the lowest that a search found in this cell."]}, "run_times": {"relaxation_and_ground_state": ["The learned potential PET-OMat, first guess at the structure, which DFT may not use (6 atoms): 6 s on 4 vCPUs (AMD EPYC).", "r²SCAN+U+rVV10 single point, 18 runs (spin-polarised): from 12 s (12 atoms, 16 k-points, light settings) to 24 s (6 atoms, 160 k-points, light settings) on 4 vCPUs (Intel Xeon), summing to 5.1 min.", "r²SCAN+U+rVV10 single point, 10 runs (spin-polarised, light settings): from 6 s (12 atoms, 36 k-points) to 37 s (24 atoms, 36 k-points) on 16 vCPUs (Intel Xeon), summing to 2.2 min.", "r²SCAN+U+rVV10 search for the lowest filling of the orbitals, 2 runs (spin-polarised, light settings): 35 s (12 atoms, 8 k-points) and 41 s (6 atoms, 15 k-points) on 4 vCPUs (Intel Xeon).", "r²SCAN+U+rVV10 relaxation, 6 runs (spin-polarised): from 9 s (6 atoms, 60 k-points, 2 steps) to 99 s (24 atoms, 72 k-points, 3 steps) on 16 vCPUs, summing to 2.7 min.", "r²SCAN+U+rVV10 single point with band energies, 2 runs (12 atoms, 144 k-points, spin-polarised): 9 s (bands at 25 k-points) and 23 s (bands at 79 k-points) on 16 vCPUs.", "Together these used 1.9 vCPU-hours."]}}